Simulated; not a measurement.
{"formula": "NbF5", "space_group": "Pnma", "property": "Bader charges", "method": {"name": "r²SCAN+rVV10, with Bader's analysis of the density", "program": "our DFT code", "known_error": "In our tests on over 100 crystals, our DFT code's and VASP's mean charges of an element differed by 0.01 e in the median, and by about 0.3 e at most, in perchlorates, where our DFT code's match a calculation with all the electrons."}, "notes": ["Sites are numbered by element in the order of the structure's list, and are given only where an element's atoms differ by 0.05 e or more.", "A Bader charge is not an oxidation state: in a salt it's usually smaller, and in an alloy it also counts how the atoms share the space.", "Our own script averages the atoms' charges, and gives any maximum of the density on a bond between two like atoms of a non-metal or metalloid to those atoms.", "The remaining notes are on the crystal's structure and ground state.", "The gap of a halide in r²SCAN+rVV10 is typically 25 to 35% too narrow, by our tests."], "values": {"mean_charges_e": {"Nb": 3.14, "F": -0.63}, "charges_of_unlike_sites_e": {"F1": -0.59, "F2": -0.58, "F3": -0.73, "F4": -0.62}, "mean_basin_volumes_Å3": {"Nb": 8.8, "F": 16.0}}, "structure": {"cell": {"a": 5.345, "b": 8.64, "c": 8.018}, "sites": [["Nb", "4c", 0.2335, 0.25, 0.0594], ["F", "4c", 0.048, 0.25, 0.5303], ["F", "4c", 0.0547, 0.25, 0.8659], ["F", "4c", 0.4247, 0.25, 0.2905], ["F", "8d", 0.2247, 0.0384, 0.1034]], "relaxed_in": "r²SCAN+rVV10", "starting_structure": "a guess, made by putting other elements into another crystal's structure, and relaxing or resizing it with learned potentials"}, "ground_state": {"method": "r²SCAN+rVV10", "program": "our DFT code", "energy_above_hull_meV_per_atom": 25, "magnetic_order": "none"}, "notes_on_the_results": {"notes": ["The basins leave out 4% of the cell, where the density is under 0.001 electrons per bohr³.", "The remaining notes are on the crystal's structure and ground state.", "The crystal lies 25 meV per atom above another structure of this formula, one from the Materials Project in space group C2/m."]}, "run_times": {"this_property": ["Our DFT code, r²SCAN+rVV10 single point with Bader charges (24 atoms, 120 k-points): 13 s on 16 vCPUs (AMD EPYC)."]}}